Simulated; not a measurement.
{"formula": "FeO", "space_group": "C2/m", "property": "a calculation that gave no result", "of": {"calculation": "a core-hole calculation", "settings": {"element": "O", "functional": "r2scan+u"}}, "method": {"name": "a core-hole calculation in r²SCAN+U, for the crystal as relaxed in r²SCAN+U (U = 2.5 eV on Fe)", "program": "dft"}, "notes": ["The remaining notes are on the crystal's structure and ground state.", "The crystal's structure is within 0.1 Å of space group Immm.", "A real form can lie above another if it is made at high pressure or temperature. DFT can also misrank two forms, as r²SCAN puts rutile above anatase, and hcp Co above bcc.", "In our tests on oxides, the gap in r²SCAN with a U missed measured ones by 0.5 eV on average, and was about as often too wide as too narrow.", "r²SCAN+U can choose the wrong magnetic order, or give one to a crystal that really has none.", "With a U, an order of the d orbitals can distort a crystal far more than it really does."], "caution": "The crystal's structure or ground state is in some doubt; see the notes after the results.", "structure": {"cell": {"a": 5.33, "b": 3.096, "c": 2.956, "beta": 123.14}, "sites": [["Fe", "2a", 0, 0, 0], ["O", "2d", 0, 0.5, 0.5]], "relaxed_in": "r²SCAN+U (U = 2.5 eV on Fe)", "starting_structure": "a measured one from the Crystallography Open Database"}, "ground_state": {"method": "r²SCAN+U", "program": "dft", "energy_above_hull_meV_per_atom": 31, "magnetic_order": "antiferromagnetic", "kind_of_order_is_decided_in_this_method": false}, "notes_on_the_results": {"notes": ["The DFT code gave no binding energy, since with the hole the supercell's moments or occupations changed by more than it allows for a hole.", "The remaining notes are on the crystal's structure and ground state.", "The crystal's relaxation began in space group R-3m with 2 atoms in the primitive cell, and didn't keep that symmetry.", "Another structure of this formula, one from the Materials Project in space group C2/c, lies 14 meV per atom below the crystal.", "The lowest calculated mixture of competing phases rests on the fitted energy of Fe, with which that metal's compounds are usually off by 0.1 eV for each of its atoms, and seldom by over 0.3. Alloys and other metal-rich compounds of Fe are left out in r²SCAN+U, and one of them might lower the mixture.", "The magnetic order is undecided, since a last start reached a state below the one that is given, and no other orders were tried there.", "The magnetic order is in doubt, since the runs that ranked the orders may have filled the orbitals differently.", "Relaxed from bonds that are long and short in turn from ion to ion, which the starting structure's symmetry forbids, the crystal reaches a state with opposed spins that lies 23 meV per Fe below the state that is given, with a gap of about 1.6 eV. That shifts atoms by up to 0.15 Å, and the gain includes any tilts or other moves that come with it. So it would distort, and the values are the undistorted crystal's."]}, "run_times": {"this_calculation": ["r²SCAN+U single point (4 atoms, 240 k-points, spin-polarised): 12 s on 4 vCPUs (Intel Xeon).", "PBEsol+U DFPT permittivity and Born charges with their ground state (4 atoms, 500 k-points, 600-point k-mesh for the field's response in a reduced basis, 1,792-point k-mesh for the sum of the electric susceptibility, spin-polarised): 1.8 min on 16 vCPUs (AMD EPYC).", "pydefect, image-charge correction: 1 s on 4 vCPUs (Intel Xeon).", "r²SCAN+U ΔSCF core-level binding energy from a ground state and a core-hole run, with its final state rejected (60 atoms, 16 k-points, spin-polarised): 8.5 min on 16 vCPUs (AMD EPYC).", "Together these used 2.8 vCPU-hours."]}}